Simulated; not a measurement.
{"defect": "a vacancy of O", "passivant": "H and F", "place": "5.1 Å into the amorphous Al₂O₃ from interface 1, amorphous InGaZnO₄ under amorphous Al₂O₃", "stack": "amorphous Al₂O₃ on amorphous InGaZnO₄", "series": ["the passivants of one O vacancy (at O79, a vacancy of O) in a stack of amorphous Al₂O₃ on amorphous InGaZnO₄, by the passivant", "H and F at the O vacancy of amorphous Al₂O₃ in a stack of amorphous Al₂O₃ on amorphous InGaZnO₄, by its depth at interface 1, amorphous InGaZnO₄ under amorphous Al₂O₃"], "model": "The clean cell has 270 atoms and is 11.0 × 11.0 Å in the plane. It repeats 14 Å of amorphous InGaZnO₄ and 11 Å of amorphous Al₂O₃, with no vacuum. The periodic stack has 14 Å of amorphous InGaZnO₄ and 11 Å of amorphous Al₂O₃, with two abrupt interfaces and no hydrogen. Both glasses were melted and quenched together, with walls to keep their cations from mixing, on the learned potential NEP89, and then annealed on the learned potential PET-MAD, while a restraint kept the layers from polarising along the normal. This one was chosen from 8 that r²SCAN relaxed, by their energies, gaps, built-in fields and odd coordinations. r²SCAN aged it by keeping whichever of 630 local disturbances lowered it, and relaxed its atoms and its period at a fixed area. The disorder of so small a cell leaves a built-in field of about 0.4 V/nm in the amorphous InGaZnO₄, in r²SCAN. It is one model of many possible local structures.", "method": "Plane-wave PAW DFT in our DFT code, with waves that fade out about a cutoff of 510 eV and end at 561, the one k-point (¼, ¼, ¼) and 0.01 eV of Gaussian smearing. The meta-GGA r²SCAN and the screened hybrid HSE06 each relaxed all the atoms, at a fixed lattice. The learned potential PET-MAD, which knows no charge, relaxed 54 starts of the bare defect and 56 with the passivant, and proposed their forms. Rough neutral single points, and then the relaxed states' orbitals, suggested which charges could be stable with the Fermi level between about -0.1 and 4.2 eV on HSE06's scale below. No charge past ±4 was tried, nor past ±2 in a cell that differs from the clean one only by an O atom or an added H. r²SCAN relaxed the likeliest forms, and any that were built by rule, with the charge +2, +1 or 0 when bare and +2, +1 or 0 with the passivant. In each charge that the bare defect or the passivated one held, it also relaxed any new form among the lowest two that another learned potential found from those forms and 32 or more distortions. For the bare and the passivated defect that search had two rounds, whose starts and forms are counted together, repeats included. The second had more and other distortions, and handed up to twice as many forms to r²SCAN. HSE06 relaxed the lowest of them, and further starts. Each charge's lowest state was then solved again with a free spin and a search for lower electronic states. A charge counts only if it stays at the defect, and its periodic images are removed by this study's own solution of Komsa and Pasquarello's model for layered dielectrics. The single points are only of the charges that HSE06 holds. So small a cell can't show a shallow level. A layer's band edges are calculated apart, in the same functional on a k-mesh, and lined up by the potential at its inner atoms. They are the bulk material's, and lack a thin layer's confinement, though a monolayer's are those of the lone sheet. A crystal's have r²SCAN's shift from spin–orbit coupling, which nothing else has, and a glass's lie in the tails of its bands. No energy has vibrations or temperature.", "known_errors": "Against 10 measured activation energies of H₂'s reaction with dangling bonds and of the H's loss, with zero-point terms, HSE06 was 0.35 eV off on average (16% of their size). That missed our marks, but beat predicting no change between like cases. The others' mean misses were: HISS 0.36 eV (17%), r²SCAN 0.39 eV (18%). At the Si and Ge of a channel, its barriers counted from H₂ in the gas were on average 0.33 eV too low (21%), and its energies to free an H atom 0.48 eV too high (18%). Some of the measured barriers count from H₂ dissolved in the oxide, which could move that first error by 0.1 eV (6%) either way. Those are all in Si, SiGe, SiC or SiO₂, and no other material's, passivant's or step's energy was checked. r²SCAN's anharmonic X–H stretches were on average 2.6% from 12 measured ones, some of them on free surfaces. That failed our check, as it did no better between like cases than predicting no change. Against 10 measured levels of dangling bonds at Si and SiC under SiO₂, HSE06 was 0.58 eV off on average (28% of the gap). That failed our check, as it did no better between like cases than predicting no change. On Si its +1/0 levels were on average 0.31 eV too low (28%), and its 0/−1 levels 0.13 eV too high (12%). On SiC those of a C adatom over a second-layer C, which may not be the measured centre, were 2.01 eV too high (62%). Against 46 measured levels of main-group defects in bulk crystals, placed in the middle of such stacks' channels, HSE06 gave a value for 43, and was 0.13 eV off on average (7% of the gap). That missed our marks, but beat predicting no change between like cases. Against 24 measured levels of transition metals placed likewise, HSE06 was 0.18 eV off on average (13% of the gap). That passed our check. Against 9 measured levels in insulators, which are less surely assigned, HSE06 gave a value for 7, and was 0.54 eV off on average (8% of the insulator's calculated gap), mostly too low. That missed our marks, but beat predicting no change between like cases. Against 36 measured valence offsets at insulators, HSE06 was 0.73 eV off on average (36% of their size), mostly too low. That missed our marks, but beat predicting no change between like cases. HSE06's isotropic hyperfine couplings were a median of 22% from 9 measured ones. That missed our marks, but beat predicting no change between like cases. This stack's HSE06 barrier for holes from amorphous InGaZnO₄ into amorphous Al₂O₃, as a mean over its interfaces, is 1.21 eV (127%) under one laboratory's measurement, and has the opposite sign, so which side's band edge is the higher is probably wrong here. A 4×4 k-mesh moved r²SCAN's formation energies of seven defects by up to 0.03 eV (about 1%) in a stack on Si that is 12 Å wide, and a Si vacancy's by 0.18 eV (about 5%) in one of 11 Å. The search for forms had one round unless the method says two, and it can miss a lower one, above all in a glass. After one round, a harder search put some charge over 0.1 eV lower in r²SCAN in 18 of 70 random defects, by 0.55 eV on average (19% of those formation energies) and up to 1.3. After two, a third round did so in 8 of 50 others, by 0.47 eV on average (23% of those formation energies) and up to 1.0. A state with fewer than two unpaired electrons had our DFT code's light search for lower electronic states, and its standard one lowered none of 180 such states. In 139 defects, VASP's r²SCAN levels on the same structures differed by 0.02 eV on average (0.8% of the first layer's HSE06 gap). In 73 cases drawn at random, a wider search from another seed found a passivated form over 0.1 eV lower in r²SCAN for 21, by up to 3.44 eV (74% of its binding energy). In 69 cases, VASP's r²SCAN binding energy on the same structures differed by 0.03 eV on average (0.5%).", "notes": ["In HSE06 the valence band of amorphous Al₂O₃ reaches into the gap of amorphous InGaZnO₄, to 0.21 eV, so a level or a Fermi level under that lies in that band.", "At a level outside the gap of amorphous InGaZnO₄, one of the two charges would in time give its carrier to those bands. It stays at the defect here, since this thin cell's gap is wider or its own atoms hold it.", "Bare: In r²SCAN charge +2 lies 0.55 eV lower, by its relaxation alone, once the defect has moved to a site nearby, which isn't counted here.", "Bare: No vacancy was annealed. An ionic glass can close up around an ionised one, so charge +2 may reach lower forms, which would raise its levels. In two bulk cells of amorphous IGZO, anneals gained 0.5 to 0.9 eV, though much of that may have been the glass's own ageing.", "Bare: The defect may have further levels in its own layer's wider gap, since a charge whose orbital lies in the bands of amorphous InGaZnO₄ can't be kept on it here.", "With the passivant: The defect may have further levels in its own layer's wider gap, since a charge whose orbital lies in the bands of amorphous InGaZnO₄ can't be kept on it here."], "conventions": "Edges, levels and orbitals count from each functional's own valence edge of amorphous InGaZnO₄, where that layer comes nearest to the bare defect. A built-in field makes that edge vary with depth, which moves any energy that changes the charge. A binding energy is what it takes to remove the passivant, and a reaction energy is negative where passivation gives energy off. An energy at an edge or at mid-gap has the Fermi level there in amorphous InGaZnO₄, and each defect in its lowest held charge. Atoms keep their numbers in the clean stack, added ones follow those, and z runs across the layers. Each near atom is at its periodic image nearest the defect, so a bond may cross the cell's edge. An IAO charge is an atom's charge in our DFT code's intrinsic atomic orbitals.", "band_edges_eV": {"HSE06": {"amorphous InGaZnO₄": {"valence": 0.0, "conduction": 2.62}, "amorphous Al₂O₃": {"valence": 0.21, "conduction": 5.65}}, "HISS": {"amorphous InGaZnO₄": {"valence": 0.0, "conduction": 3.55}, "amorphous Al₂O₃": {"valence": 0.14, "conduction": 6.64}}, "TASK": {"amorphous InGaZnO₄": {"valence": 0.0, "conduction": 2.47}, "amorphous Al₂O₃": {"valence": 0.1, "conduction": 6.22}}, "r²SCAN": {"amorphous InGaZnO₄": {"valence": 0.0, "conduction": 1.51}, "amorphous Al₂O₃": {"valence": 0.18, "conduction": 4.55}}}, "binding_energy_eV": {"against a free H atom and a free F atom": {"with both in charge +2": {"HSE06": 8.85, "HISS": 9.13, "r²SCAN": 9.2}, "with both in charge +1": {"HSE06": 6.74, "HISS": 6.87, "r²SCAN": 7.26}, "with both in charge 0": {"HSE06": 8.63, "HISS": 8.99, "r²SCAN": 9.11}, "at the valence edge": {"HSE06": 8.85, "HISS": 9.13, "r²SCAN": 9.2}, "at mid-gap": {"HSE06": 8.85, "HISS": 9.13, "r²SCAN": 9.2}, "at the conduction edge": {"HSE06": 8.85, "HISS": 9.13, "r²SCAN": 9.2}}}, "reaction_energy_at_mid-gap_eV": {"exchanging atoms with H₂ molecules and F₂ molecules": {"HSE06": -5.81, "HISS": -6.22, "r²SCAN": -6.01}, "from HF": {"HSE06": -2.91, "HISS": -3.18, "r²SCAN": -3.19}}, "effect on the gap of amorphous InGaZnO₄": {"bare, it has the charge +2 across the gap, as a fixed charge or an ionised donor; with the passivant, it has the charge +2 across the gap, as a fixed charge or an ionised donor": ["HSE06", "HISS", "TASK", "r²SCAN"]}, "lowest_held_charges_as_the_Fermi_level_rises_through_that_gap": {"bare": {"HSE06": ["+2"], "HISS": ["+2"], "TASK": ["+2"], "r²SCAN": ["+2"]}, "passivated": {"HSE06": ["+2"], "HISS": ["+2"], "TASK": ["+2"], "r²SCAN": ["+2"]}}, "charge_transition_levels_eV": {"bare": {"+2/+1, which are never the lowest together in HSE06": {"HSE06": 3.6, "HISS": 4.19, "TASK": 2.96, "r²SCAN": 2.64}, "+2/0": {"HSE06": 3.46, "HISS": 4.12, "TASK": 2.86, "r²SCAN": 2.57}, "+1/0, which are never the lowest together in HSE06": {"HSE06": 3.32, "HISS": 4.06, "TASK": 2.76, "r²SCAN": 2.5}}, "passivated": {"+2/+1, which are never the lowest together in HSE06": {"HSE06": 5.71, "HISS": 6.46, "TASK": 4.77, "r²SCAN": 4.58}, "+2/0": {"HSE06": 3.57, "HISS": 4.2, "TASK": 2.58, "r²SCAN": 2.61}, "+1/0, which are never the lowest together in HSE06": {"HSE06": 1.43, "HISS": 1.93, "TASK": 0.4, "r²SCAN": 0.64}}}, "agreement_of_the_functionals": {"spread_of_the_binding_energy_at_mid-gap": "0.35 eV, or 4% of HSE06's binding energy", "all_give_the_reaction_with_the_elements_one_sign": true}, "bare_at_mid-gap_in_HSE06": [{"charge": "+2", "net_spin_moment_mu_B": 0, "atoms": [{"atom": "Al154", "bonds_angstrom": {"O205": 1.741, "O215": 1.756, "O210": 1.889, "O98": 1.889, "O62": 1.98}, "iao_charge": 1.31, "iao_charge_in_the_clean_stack": 1.32}, {"atom": "Al161", "bonds_angstrom": {"O255": 1.792, "O217": 1.797, "O244": 1.797, "O71": 1.817}, "bond_angles_degrees": [98.2, 99.2, 106.0, 109.8, 111.7, 131.7], "iao_charge": 1.38, "iao_charge_in_the_clean_stack": 1.35}, {"atom": "Al156", "bonds_angstrom": {"O239": 1.749, "O212": 1.773, "O228": 1.808, "O196": 1.842, "O210": 1.952}, "iao_charge": 1.31, "iao_charge_in_the_clean_stack": 1.3}, {"atom": "Al174", "bonds_angstrom": {"O196": 1.726, "O270": 1.748, "O217": 1.775, "O98": 1.826}, "bond_angles_degrees": [89.4, 103.0, 105.5, 110.1, 118.7, 122.8], "iao_charge": 1.35, "iao_charge_in_the_clean_stack": 1.33}, {"atom": "O82", "bonds_angstrom": {"Al172": 1.905, "Al153": 1.913, "Al171": 1.914, "Al176": 2.204}, "bond_angles_degrees": [86.1, 91.7, 92.4, 93.5, 94.0, 175.8], "iao_charge": -0.87, "iao_charge_in_the_clean_stack": -0.87}, {"atom": "Al149", "bonds_angstrom": {"O105": 1.727, "O204": 1.748, "O130": 1.759, "O134": 1.792}, "bond_angles_degrees": [92.0, 101.2, 105.1, 114.0, 117.3, 126.5], "iao_charge": 1.31, "iao_charge_in_the_clean_stack": 1.29}, {"atom": "O98", "bonds_angstrom": {"Al174": 1.826, "Al154": 1.889, "Al157": 1.971, "Al182": 2.191}, "bond_angles_degrees": [78.6, 84.0, 90.9, 109.4, 120.4, 147.7], "iao_charge": -0.88, "iao_charge_in_the_clean_stack": -0.89}, {"atom": "Al192", "bonds_angstrom": {"O226": 1.739, "O215": 1.83, "O62": 1.851, "O216": 1.877, "O260": 2.029}, "iao_charge": 1.27, "iao_charge_in_the_clean_stack": 1.28}], "distances_across_the_defect_angstrom": {"Al156–Al174": 3.1, "Al154–Al156": 3.18, "Al154–Al174": 3.22, "Al161–Al174": 3.31, "Al154–Al161": 4.21, "Al161–Al156": 4.27}, "new_bonds_angstrom": {"O62–Al154": 1.98, "O82–Al176": 2.2, "Al192–O216": 1.88}, "broken_bonds_angstrom": {"O82–Al149": 2.59, "O98–Al192": 2.67}, "largest_move_of_a_host_atom_angstrom": {"within 5 Å": 0.6, "beyond": 0.29}, "included_correction_for_periodic_images_eV": 0.24}], "passivated_in_HSE06": [{"charge": "+2", "net_spin_moment_mu_B": 0, "atoms": [{"atom": "H271", "bonds_angstrom": {"O207": 0.968}, "iao_charge": 0.39}, {"atom": "F272", "bonds_angstrom": {"Al154": 1.8, "Al156": 1.98}, "bond_angles_degrees": [99.1], "iao_charge": -0.47}, {"atom": "Al154", "bonds_angstrom": {"O205": 1.748, "O215": 1.755, "F272": 1.8, "O210": 1.863, "O98": 2.067}, "iao_charge": 1.35, "iao_charge_in_the_clean_stack": 1.32}, {"atom": "Al161", "bonds_angstrom": {"O217": 1.807, "O244": 1.809, "O255": 1.82, "O71": 1.821}, "bond_angles_degrees": [96.5, 98.5, 102.4, 109.0, 109.5, 139.0], "iao_charge": 1.39, "iao_charge_in_the_clean_stack": 1.35}, {"atom": "Al156", "bonds_angstrom": {"O212": 1.795, "O239": 1.802, "O228": 1.831, "O196": 1.864, "F272": 1.98, "O210": 2.048}, "iao_charge": 1.32, "iao_charge_in_the_clean_stack": 1.3}, {"atom": "Al174", "bonds_angstrom": {"O196": 1.733, "O270": 1.76, "O217": 1.778, "O98": 1.854}, "bond_angles_degrees": [89.0, 107.9, 109.1, 110.7, 111.5, 123.3], "iao_charge": 1.36, "iao_charge_in_the_clean_stack": 1.33}, {"atom": "O82", "bonds_angstrom": {"Al172": 1.898, "Al153": 1.957, "Al171": 1.963, "Al176": 2.095}, "bond_angles_degrees": [88.0, 91.0, 91.9, 95.4, 96.3, 175.3], "iao_charge": -0.87, "iao_charge_in_the_clean_stack": -0.87}, {"atom": "Al149", "bonds_angstrom": {"O105": 1.728, "O130": 1.754, "O204": 1.754, "O134": 1.785}, "bond_angles_degrees": [92.1, 100.4, 107.3, 115.2, 119.3, 121.6], "iao_charge": 1.31, "iao_charge_in_the_clean_stack": 1.29}], "distances_across_the_defect_angstrom": {"Al154–Al156": 2.88, "Al156–Al174": 3.02, "Al154–Al174": 3.05, "Al161–Al174": 3.23, "Al154–Al161": 3.91, "Al161–Al156": 4.08}, "new_bonds_angstrom": {"O82–Al176": 2.09, "Al154–F272": 1.8, "Al156–F272": 1.98, "O207–H271": 0.97}, "broken_bonds_angstrom": {"O82–Al149": 2.68}, "largest_move_of_a_host_atom_angstrom": {"within 5 Å": 0.34, "beyond": 0.18}, "included_correction_for_periodic_images_eV": 0.35, "near_atoms_angstrom": {"F272": [-0.14, -1.19, -0.84], "Al174": [-0.57, 1.22, -0.89], "O196": [1.14, 1.06, -0.7], "O217": [-1.75, 0.59, 0.28], "Al156": [1.77, -0.69, -0.83], "Al161": [-1.85, -1.06, 1.0], "O212": [1.92, -1.03, 0.92], "O244": [-0.65, -0.84, 2.34], "O98": [-1.09, 0.65, -2.58], "Al154": [-0.4, -1.3, -2.62], "O210": [1.27, -0.51, -2.81], "O270": [-1.02, 2.86, -1.34], "O71": [-1.82, -2.8, 0.46], "O239": [3.4, 0.06, -1.02], "O222": [1.97, 0.27, 3.03], "O236": [-1.53, 3.04, 1.4], "O228": [2.57, -2.2, -1.5], "H271": [2.41, 2.46, 1.35], "O207": [3.11, 1.9, 0.97], "O255": [-3.53, -1.09, 1.7], "O205": [0.37, -2.84, -2.89], "O215": [-2.02, -1.58, -3.24], "Al177": [1.48, 1.75, 3.79], "Al158": [-0.19, 3.93, 2.09], "O194": [-0.2, 1.47, 4.22], "O234": [0.24, 4.48, 0.47], "Al171": [2.15, -2.1, -3.38], "O267": [1.3, 3.32, 2.9], "Al176": [4.41, -1.39, -1.53], "O82": [3.97, -1.42, -3.58], "O134": [1.77, -1.78, -5.19], "Al153": [-5.26, -0.63, -3.89], "Al172": [4.66, -3.15, -3.92], "Al149": [3.27, -1.68, -6.15], "O105": [3.92, -0.1, -6.35], "O204": [4.28, -3.04, -5.67], "O130": [3.19, -1.95, -7.88]}}, {"charge": "+1", "net_spin_moment_mu_B": 1, "atoms": [{"atom": "H271", "bonds_angstrom": {"Al174": 1.904}, "iao_charge": 0.05}, {"atom": "F272", "bonds_angstrom": {"Al154": 1.793, "Al156": 1.977}, "bond_angles_degrees": [97.9], "iao_charge": -0.47}, {"atom": "Al154", "bonds_angstrom": {"O215": 1.769, "F272": 1.793, "O205": 1.793, "O210": 1.873, "O98": 1.932}, "iao_charge": 1.35, "iao_charge_in_the_clean_stack": 1.32}, {"atom": "Al161", "bonds_angstrom": {"O217": 1.795, "O244": 1.821, "O71": 1.828, "O255": 1.83}, "bond_angles_degrees": [94.1, 98.8, 100.4, 108.2, 109.6, 142.1], "iao_charge": 1.38, "iao_charge_in_the_clean_stack": 1.35}, {"atom": "Al156", "bonds_angstrom": {"O239": 1.794, "O212": 1.799, "O228": 1.848, "O196": 1.888, "F272": 1.977, "O210": 2.02}, "iao_charge": 1.31, "iao_charge_in_the_clean_stack": 1.3}, {"atom": "Al174", "bonds_angstrom": {"O196": 1.746, "O270": 1.772, "O217": 1.796, "H271": 1.904, "O236": 1.946}, "iao_charge": 1.27, "iao_charge_in_the_clean_stack": 1.33}, {"atom": "O82", "bonds_angstrom": {"Al172": 1.889, "Al153": 1.968, "Al171": 1.996, "Al176": 2.098}, "bond_angles_degrees": [87.6, 90.9, 92.8, 93.9, 95.9, 175.8], "iao_charge": -0.87, "iao_charge_in_the_clean_stack": -0.87}, {"atom": "Al149", "bonds_angstrom": {"O105": 1.73, "O204": 1.755, "O130": 1.763, "O134": 1.783}, "bond_angles_degrees": [91.3, 99.9, 106.8, 116.5, 118.1, 122.7], "iao_charge": 1.31, "iao_charge_in_the_clean_stack": 1.29}], "distances_across_the_defect_angstrom": {"Al154–Al156": 2.85, "Al161–Al174": 3.27, "Al156–Al174": 3.29, "Al154–Al161": 3.71, "Al154–Al174": 3.8, "Al161–Al156": 4.0}, "new_bonds_angstrom": {"O82–Al176": 2.1, "Al154–F272": 1.79, "Al156–F272": 1.98, "Al174–O236": 1.95, "Al174–H271": 1.9}, "broken_bonds_angstrom": {"O82–Al149": 2.62, "O98–Al174": 3.02, "Al150–O236": 2.41}, "largest_move_of_a_host_atom_angstrom": {"within 5 Å": 1.01, "beyond": 0.28}, "hirshfeld_spins": {"H271": 0.43, "O196": 0.21, "Al174": 0.09}, "hyperfine_couplings_MHz": [{"atom": "H271", "isotope": "H-1", "isotropic": 1120.0, "principal_values": [1111.8, 1118.9, 1129.4]}, {"atom": "O196", "isotope": "O-17", "isotropic": -76.2, "principal_values": [-153.3, -38.0, -37.2]}, {"atom": "O236", "isotope": "O-17", "isotropic": -23.6, "principal_values": [-41.1, -14.9, -14.7]}, {"atom": "Al174", "isotope": "Al-27", "isotropic": -36.7, "principal_values": [-40.2, -40.1, -29.7]}], "localised_orbitals": [{"eV": 0.1, "spin": "up", "filling": 1.0, "share_on_the_near_atoms": 0.91, "largest_shares": {"H271": 0.38, "O196": 0.27, "O222": 0.08, "O236": 0.06}}, {"eV": 3.5, "spin": "down", "filling": 0.0, "share_on_the_near_atoms": 0.89, "largest_shares": {"H271": 0.49, "O196": 0.18}}], "included_correction_for_periodic_images_eV": 0.09}, {"charge": "0", "net_spin_moment_mu_B": 0, "atoms": [{"atom": "H271", "bonds_angstrom": {"Al174": 1.636, "Al158": 1.938}, "bond_angles_degrees": [112.0], "iao_charge": -0.26}, {"atom": "F272", "bonds_angstrom": {"Al154": 1.781, "Al156": 2.012}, "bond_angles_degrees": [97.4], "iao_charge": -0.48}, {"atom": "Al154", "bonds_angstrom": {"O215": 1.767, "F272": 1.781, "O205": 1.79, "O210": 1.877, "O98": 1.954}, "iao_charge": 1.36, "iao_charge_in_the_clean_stack": 1.32}, {"atom": "Al161", "bonds_angstrom": {"O217": 1.809, "O244": 1.815, "O255": 1.834, "O71": 1.834}, "bond_angles_degrees": [94.1, 96.8, 100.6, 108.1, 109.0, 144.6], "iao_charge": 1.37, "iao_charge_in_the_clean_stack": 1.35}, {"atom": "Al156", "bonds_angstrom": {"O212": 1.806, "O239": 1.807, "O196": 1.822, "O228": 1.856, "F272": 2.012, "O210": 2.03}, "iao_charge": 1.31, "iao_charge_in_the_clean_stack": 1.3}, {"atom": "Al174", "bonds_angstrom": {"H271": 1.636, "O196": 1.744, "O270": 1.798, "O217": 1.819}, "bond_angles_degrees": [96.4, 100.4, 104.9, 106.4, 125.7, 125.8], "iao_charge": 1.23, "iao_charge_in_the_clean_stack": 1.33}, {"atom": "O98", "bonds_angstrom": {"Al157": 1.815, "Al192": 1.85, "Al154": 1.954, "Al182": 2.169}, "bond_angles_degrees": [85.3, 86.5, 87.3, 91.8, 105.5, 166.1], "iao_charge": -0.9, "iao_charge_in_the_clean_stack": -0.89}], "distances_across_the_defect_angstrom": {"Al154–Al156": 2.85, "Al156–Al174": 3.2, "Al161–Al174": 3.26, "Al154–Al161": 3.75, "Al154–Al174": 3.87, "Al161–Al156": 4.03}, "new_bonds_angstrom": {"Al154–F272": 1.78, "Al156–F272": 2.01, "Al158–H271": 1.94, "Al174–H271": 1.64}, "broken_bonds_angstrom": {"O98–Al174": 3.13}, "largest_move_of_a_host_atom_angstrom": {"within 5 Å": 1.13, "beyond": 0.12}, "localised_orbitals": [{"eV": 0.22, "spin": "both", "filling": 1.0, "share_on_the_near_atoms": 0.87, "largest_shares": {"H271": 0.32, "O236": 0.2, "O196": 0.15, "O267": 0.08}}], "included_correction_for_periodic_images_eV": 0.0}], "hydrogen's_vibrations_in_r²SCAN": {"charge": "+2", "stretches_with_only_that_bond's_atoms_moving_per_cm": [{"bond": "O207–H271", "length_angstrom": 0.971, "with_H": {"harmonic": 3614, "anharmonic_fundamental": 3403}, "with_D": {"harmonic": 2631, "anharmonic_fundamental": 2519}}]}, "higher_forms_with_the_passivant": {"charge +2": {"r²SCAN": [{"eV_higher": 0.39, "net_spin_moment_mu_B": 0, "new_bonds_angstrom": {"O82–Al176": 2.13, "O139–Al141": 2.14, "Al154–F272": 1.8, "Al156–F272": 2.02, "O236–H271": 0.98}, "broken_bonds_angstrom": {"O82–Al149": 2.63, "Al150–O236": 2.78}}, {"eV_higher": 0.53, "net_spin_moment_mu_B": 0, "new_bonds_angstrom": {"O82–Al176": 2.08, "Al154–F272": 1.8, "Al156–F272": 1.99, "O196–H271": 0.97}, "broken_bonds_angstrom": {"O82–Al149": 2.68, "Al189–O196": 2.34}}, {"eV_higher": 0.72, "net_spin_moment_mu_B": 0, "new_bonds_angstrom": {"O82–Al176": 2.11, "Al154–F272": 1.79, "Al156–F272": 1.99, "O212–H271": 0.99}, "broken_bonds_angstrom": {"O82–Al149": 2.67}}, {"eV_higher": 1.0, "net_spin_moment_mu_B": 0, "new_bonds_angstrom": {"O82–Al176": 2.06, "Al154–F272": 1.81, "Al156–F272": 1.93, "Al174–O236": 1.85, "O196–H271": 0.98}, "broken_bonds_angstrom": {"O82–Al149": 2.66, "O98–Al174": 2.94, "Al150–O236": 2.57}}, {"eV_higher": 1.34, "net_spin_moment_mu_B": 0, "new_bonds_angstrom": {"O82–Al176": 2.13, "Al154–F272": 1.79, "Al156–F272": 2.04, "O217–H271": 0.99}, "broken_bonds_angstrom": {"O82–Al149": 2.65, "Al150–O236": 2.47}}, {"eV_higher": 1.46, "net_spin_moment_mu_B": 0, "new_bonds_angstrom": {"O73–Al151": 1.89, "O82–Al176": 2.11, "Al154–F272": 1.77, "Al156–F272": 1.99, "Al174–O230": 1.85, "Al192–O216": 2.01, "O196–H271": 0.96}, "broken_bonds_angstrom": {"O82–Al149": 2.64, "Al151–O233": 2.71, "Al174–O196": 3.36, "Al180–O230": 2.81, "Al192–O260": 2.35}}]}, "charge 0": {"HSE06": [{"eV_higher": 0.12, "net_spin_moment_mu_B": 0, "new_bonds_angstrom": {"In25–O204": 2.44, "In39–O117": 2.24, "Al154–H271": 1.74, "Al154–F272": 1.85, "Al156–H271": 1.82, "Al161–F272": 1.86}, "broken_bonds_angstrom": {"In25–O117": 2.56, "In39–O72": 3.08, "O82–Al171": 2.53}}], "r²SCAN": [{"eV_higher": 0.06, "net_spin_moment_mu_B": 0, "new_bonds_angstrom": {"In25–O204": 2.43, "In39–O117": 2.26, "Al154–H271": 1.73, "Al154–F272": 1.85, "Al156–H271": 1.82, "Al161–F272": 1.86}, "broken_bonds_angstrom": {"In25–O117": 2.53, "In39–O72": 3.05, "O82–Al171": 2.54}}, {"eV_higher": 0.15, "net_spin_moment_mu_B": 0, "new_bonds_angstrom": {"In25–O204": 2.4, "In39–O117": 2.25, "Al154–H271": 1.73, "Al154–F272": 1.86, "Al156–F272": 1.89, "Al161–H271": 1.8, "Al161–F272": 2.17}, "broken_bonds_angstrom": {"In25–O117": 2.55, "In39–O72": 3.05, "O82–Al171": 2.57}}]}}, "run_times": ["r²SCAN relaxation in our DFT code, 44 runs (269 to 271 atoms): 71 to 2,052 s each on 16 vCPUs (AMD EPYC, AMD EPYC 9755, Intel Xeon, Intel Xeon 6975P-C).", "search of the defect's forms with the learned potential PET-MAD, 4 runs (269 to 271 atoms): 191 to 401 s each on 16 vCPUs (AMD EPYC, Intel Xeon).", "r²SCAN single point with a search for lower states in our DFT code, 8 runs (269 to 271 atoms): 135 to 604 s each on 16 vCPUs (AMD EPYC, Intel Xeon).", "r²SCAN rough single points on the proposed forms in our DFT code, 13 runs (269 to 271 atoms): 35 to 296 s each on 16 vCPUs (AMD EPYC, Intel Xeon).", "relaxations with a learned potential, and not DFT, 12 runs (269 to 271 atoms): 8 to 22 s each on one shared H100.", "HSE06 relaxation in our DFT code, 3 runs (269 to 270 atoms): 17 to 20 s each on one H200.", "HSE06 single point with a search for lower states in our DFT code, 4 runs (269 to 270 atoms): 35 to 46 s each on one H200.", "HSE06 relaxation in our DFT code (269 atoms): 26 s on one H100.", "HISS single point with a search for lower states in our DFT code, 2 runs (269 atoms): 55 s each on one H200.", "HISS single point with a search for lower states in our DFT code, 2 runs (269 to 270 atoms): 52 to 63 s each on one H100.", "TASK single point with a search for lower states in our DFT code, 7 runs (269 to 271 atoms): 129 to 466 s each on 16 vCPUs (AMD EPYC, Intel Xeon).", "HSE06 relaxation in our DFT code, 3 runs (271 atoms): 535 to 1,665 s each on 16 vCPUs (AMD EPYC, Intel Xeon, Intel Xeon Platinum 8488C).", "HSE06 relaxation in our DFT code (271 atoms): 649 s on 32 vCPUs (AMD EPYC).", "HSE06 single point with a search for lower states in our DFT code, 3 runs (271 atoms): 1,248 to 1,563 s each on 32 vCPUs (AMD EPYC, Intel Xeon).", "HISS single point with a search for lower states in our DFT code, 3 runs (271 atoms): 715 to 1,040 s each on 32 vCPUs (AMD EPYC, Intel Xeon).", "r²SCAN displacements of hydrogen in our DFT code (271 atoms): 219 s on 16 vCPUs (AMD EPYC)."]}